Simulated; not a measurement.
{"formula": "Tl4Ta2S11", "space_group": "P-1", "property": "a calculation that gave no result", "of": "relaxed structure and ground state", "method": {"name": "r²SCAN-L", "program": "VASP 6.6.1", "in_general": "The crystal is relaxed with density functional theory in VASP, a plane-wave PAW code, using r²SCAN-L, a meta-GGA functional that takes the density's Laplacian in place of the orbitals' kinetic energy, with spin. DFT starts from a learned potential's guess (PET-MAD or PET-OMat) where that lies near the starting structure, and from the starting structure too where the guess goes far. A few collinear magnetic orders are tried wherever a moment survives, and the relaxation keeps the starting symmetry unless such an order lowers it. All this is at 0 K, for perfectly ordered crystals, without zero-point energy, spin–orbit coupling, a Hubbard U or long-range dispersion forces. VASP gives the energies, forces and stresses, and our own optimiser moves the atoms and the cell, with the stress corrected for the finite cutoff. With moments it converges badly in VASP at these settings. In our tests on 16 small magnets a tenth of its runs failed, and only four crystals had a result after four or more hours on 16 CPUs. Four elements that it doesn't take here converged in it to energies that seem too low by over 0.1 eV per atom, and a compound could do the same."}, "notes": ["Its times may leave out other runs that it had begun."], "structure": {"relaxed_in": null, "starting_structure": "a measured one from the Crystallography Open Database", "before_relaxation": {"space_group": "P-1", "cell": {"a": 7.837, "b": 8.902, "c": 13.176, "alpha": 72.69, "beta": 88.74, "gamma": 85.67}, "sites": [["Tl", "2i", 0.0016, 0.2809, 0.382], ["Tl", "2i", 0.249, 0.5836, 0.9148], ["Tl", "2i", 0.2805, 0.0342, 0.9317], ["Tl", "2i", 0.4362, 0.2377, 0.5264], ["Ta", "2i", 0.1626, 0.8912, 0.3095], ["Ta", "2i", 0.3792, 0.6347, 0.1955], ["S", "2i", 0.027, 0.3195, 0.6167], ["S", "2i", 0.0966, 0.9327, 0.7501], ["S", "2i", 0.104, 0.5601, 0.1519], ["S", "2i", 0.107, 0.8018, 0.13], ["S", "2i", 0.1286, 0.1423, 0.1677], ["S", "2i", 0.2274, 0.9607, 0.4554], ["S", "2i", 0.2299, 0.5995, 0.3903], ["S", "2i", 0.3858, 0.5087, 0.6865], ["S", "2i", 0.4588, 0.3504, 0.2578], ["S", "2i", 0.4595, 0.8722, 0.243], ["S", "2i", 0.4888, 0.2976, 0.967]]}}, "notes_on_the_results": {"notes": ["The electrons did not reach self-consistency."]}, "run_times": {"this_calculation": ["The learned potential PET-MAD, first guess at the structure, which DFT may not use (34 atoms): 15 s on 4 vCPUs (Intel Xeon).", "VASP, r²SCAN-L single point, with its SCF unconverged, 2 runs (34 atoms, 8 k-points, spin-polarised, light settings): 1.9 to 2.2 h each on 16 vCPUs (AMD EPYC).", "VASP, check of an input that wasn't run, unfinished: 2 s on 16 vCPUs (AMD EPYC).", "Together these used 66 vCPU-hours."]}}